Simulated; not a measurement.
{"formula": "Fe5Pd6Au", "space_group": "Immm", "property": "relaxed structure and formation energy", "method": {"name": "r²SCAN", "program": "dft", "known_error": "On magnetic metals in our tests, it missed measured formation enthalpies by 0.08 eV per atom and volumes by 2% on average. Its competing phases and elements may have used any of our builds. Put on one zero, their energies agreed within 0.13 meV per atom in nine of ten, but about one magnetic run in fifty ended in another state."}, "notes": ["A learned potential took the relaxation's first steps, and DFT finished it. No distortion of lower symmetry was looked for, except any that an order of spins or orbitals brings, so the crystal may be unstable against one.", "The values with spin–orbit coupling rest on a further run, with no atom moved and the spins started along c. All the others leave it out.", "The hull is built from a list of measured and predicted phases of these elements, in the same method. Most of those were relaxed by a learned potential and then loosely by DFT, which in a few left the potential's cell as it was.", "In our tests the cohesive energies of 22 transition metals missed by 0.4 eV per atom on average, and a compound carries its elements' errors in proportion.", "The states at the Fermi level are averaged over about 0.1 eV.", "A label such as Fe1 counts that element's sites, in the structure's order.", "The formation energy is relative to ferromagnetic bcc Fe, fcc Pd (ferromagnetic in r²SCAN, unlike the real metal; the moments lower that metal by about 10 meV per Pd atom) and fcc Au.", "Our list of phases has no other structure of this formula, so none was compared.", "r²SCAN puts the magnetic metals Cr, Fe and Co too low in energy beside many of their compounds, so one that has been made can seem unstable, most of all where that element is among its competing phases. In our tests, the formation energies of CoSb, Co₂P, Zr₂Co, HfCo₂, FeGe, FeSi and Cr₃Si lay about 0.1 to 0.2 eV per atom above measured ones, but those of Pt's alloys with Cr or Fe (CrPt₃, FePt, FePt₃ and Fe₃Pt) lay about as far below.", "r²SCAN can give a metal moments that are too large, or that the real one lacks, and can choose the wrong order."], "values": {"formation_energy_eV_per_atom": -0.119, "energy_above_hull_meV_per_atom": 17, "cohesive_energy_eV_per_atom": 4.4, "band_gap_eV": 0.0, "states_at_fermi_level_per_eV_per_atom": 0.55, "unenhanced_sommerfeld_coefficient_mJ_per_K2_per_mol_of_atoms": 1.29, "density_g_per_cm3": 10.88, "volume_Å3_per_atom": 14.17, "magnetic_order": "ferromagnetic", "kind_of_order_is_decided_in_this_method": true, "net_moment_μB_per_formula_unit": 18.07, "formation_energy_with_spin_orbit_eV_per_atom": -0.121, "band_gap_with_spin_orbit_eV": 0.0, "states_at_fermi_level_with_spin_orbit_per_eV_per_atom": 0.58, "dimensions_of_bonding": 3, "is_polar": false, "nearest_neighbours_Å": {"Fe–Pd": 2.6, "Fe–Fe": 2.66, "Pd–Au": 2.76}, "neighbours": {"Fe1": "8 Pd (4 at 2.60 and 4 at 2.69 Å) and 4 Fe at 2.80 Å [cuboctahedron]", "Fe2": "8 Pd (2 at 2.62, 4 at 2.73 and 2 at 2.84 Å), 2 Fe at 2.66 Å and 2 Au at 2.78 Å [cuboctahedron]", "Fe3": "4 Fe (2 at 2.66 and 2 at 2.80 Å) and 8 Pd (4 at 2.66, 2 at 2.67 and 2 at 2.68 Å) [cuboctahedron]", "Pd1": "6 Fe (2 at 2.60, 2 at 2.67 and 2 at 2.84 Å), 4 Pd at 2.76 Å and 2 Au at 2.79 Å [cuboctahedron]", "Pd2": "7 Fe at 2.62 to 2.73 Å, 4 Pd (2 at 2.72 and 2 at 2.76 Å) and 1 Au at 2.76 Å [cuboctahedron]", "Au": "8 Pd (4 at 2.76 and 4 at 2.79 Å) and 4 Fe at 2.78 Å [cuboctahedron]"}, "shortest_distances_of_other_pairs_Å": {"Au–Au": 3.86}, "lowest_mixture_of_other_formulas": [{"formula": "FePd2", "space_group": "I4/mmm", "share_of_atoms": 0.4, "formation_energy_eV_per_atom": -0.161, "structure_is_from": "Alexandria"}, {"formula": "FePd2Au", "space_group": "P4/mmm", "share_of_atoms": 0.333, "formation_energy_eV_per_atom": -0.16, "structure_is_from": "OQMD"}, {"formula": "Fe3Pd", "space_group": "P4/nmm", "share_of_atoms": 0.267, "formation_energy_eV_per_atom": -0.07, "structure_is_from": "our own calculations"}], "energy_above_that_mixture_meV_per_atom": 17}, "structure": {"cell": {"a": 3.863, "b": 7.525, "c": 11.703}, "sites": [["Fe", "2a", 0, 0, 0], ["Fe", "4i", 0, 0, 0.3293], ["Fe", "4j", 0.5, 0, 0.1731], ["Pd", "4h", 0, 0.2679, 0.5], ["Pd", "8l", 0, 0.243, 0.1684], ["Au", "2d", 0.5, 0, 0.5]], "relaxed_in": "r²SCAN", "before_relaxation": {"source": "a calculated one from the Alexandria database", "space_group": "Immm", "cell": {"a": 3.874, "b": 7.636, "c": 11.671}, "sites": [["Fe", "2a", 0, 0, 0], ["Fe", "4i", 0, 0, 0.3277], ["Fe", "4j", 0.5, 0, 0.1701], ["Pd", "4h", 0, 0.2659, 0.5], ["Pd", "8l", 0, 0.2432, 0.1687], ["Au", "2d", 0.5, 0, 0.5]]}}, "run_times": {"relaxation_and_ground_state": ["The learned potential PET-OMat, first guess at the structure, which DFT may not use (12 atoms): 9 s on 4 vCPUs (Intel Xeon).", "r²SCAN single point, 2 runs (12 atoms): 17 s (300 k-points, light settings) and 19 s (48 k-points, spin-polarised) on 4 vCPUs (Intel Xeon).", "r²SCAN single point, 27 runs (spin-polarised): from 7 s (12 atoms, 300 k-points, light settings) to 3.8 min (48 atoms, 162 k-points) on 16 vCPUs, summing to 16 min.", "r²SCAN relaxation, 3 runs (spin-polarised): from 19 s (12 atoms, 288 k-points, 6 steps) to 3.6 min (48 atoms, 60 k-points, 11 steps) on 16 vCPUs (AMD EPYC), summing to 5.0 min.", "r²SCAN single point, 2 runs (24 atoms, 150 k-points, spin-polarised, light settings): 79 s to 2.6 min each on 16 vCPUs.", "r²SCAN relaxation, with its SCF unconverged (24 atoms, 120 k-points, spin-polarised): 2.8 min on 16 vCPUs (AMD EPYC).", "r²SCAN relaxation, 2 runs (24 atoms, spin-polarised): 2.8 min (112 k-points, 3 steps) and 38 min (120 k-points, 10 steps) on 16 vCPUs.", "r²SCAN single point with band energies (12 atoms, 540 k-points, bands at 192 k-points, spin-polarised): 50 s on 16 vCPUs (AMD EPYC).", "r²SCAN single point with density of states (12 atoms, 128 k-points, 1,024-point k-mesh for the density of states, spin-polarised): 23 s on 16 vCPUs (AMD EPYC).", "r²SCAN+SOC single point with density of states (12 atoms, 128 k-points, 1,024-point k-mesh for the density of states): 66 s on 16 vCPUs (AMD EPYC).", "Together these used 19 vCPU-hours."]}}